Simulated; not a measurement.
{"formula": "BaIr2In2", "space_group": "I4/mmm", "property": "electric field gradients and quadrupole couplings", "method": {"name": "r²SCAN", "program": "dft", "known_error": "These runs use's own PAW data, which differ from the ground state's."}, "notes": ["The gradients are for atoms at rest. Vzz is the tensor's principal value of largest size. A coupling is the size of eQVzz/h, for the isotope's tabulated quadrupole moment Q (Stone, IAEA, INDC(NDS)-0833, 2021).", "Spin–orbit coupling is left out, which can move the gradients at and beside Ir and In. In our tests it moved some heavy elements' by next to nothing, and Bi's in Bi₂Se₃ by over half."], "caution": "Some of these results are doubtful; see the notes after them.", "structure": {"cell": {"a": 4.588, "c": 11.151}, "sites": [["Ba", "2a", 0, 0, 0], ["Ir", "4e", 0, 0, 0.3903], ["In", "4d", 0, 0.5, 0.25]], "relaxed_in": "r²SCAN", "starting_structure": "a calculated one from the Alexandria database"}, "values": {"sites": {"Ba": {"Vzz_1e21_V_per_m2": 10.7, "asymmetry": 0.0, "isotope": "137Ba", "quadrupole_coupling_size_MHz": 61.3, "highest_NQR_line_MHz": 30.7}, "Ir": {"Vzz_1e21_V_per_m2": 5.48, "asymmetry": 0.0, "Vzz_axis": "along c (towards a neighbouring Ir)", "isotope": "191Ir", "quadrupole_coupling_size_MHz": 108, "highest_NQR_line_MHz": 54.0}, "In": {"Vzz_1e21_V_per_m2": -0.88, "asymmetry": 0.0, "isotope": "115In", "quadrupole_coupling_size_MHz": 16.5, "highest_NQR_line_MHz": 2.74}}}, "ground_state": {"method": "r²SCAN", "program": "dft", "energy_above_hull_meV_per_atom": 10, "magnetic_order": "none"}, "notes_on_the_results": {"notes": ["By Löwdin's projections in the DFT code, Ir's d orbitals hold 8.14 electrons, and dxy + dx²−y² − (dxz + dyz)/2 − dz² is +0.24, with z along the axis of Vzz. These counts move charge from anions to cations, so they compare only between sites with like neighbours, and to about 0.03 electron. A positive imbalance makes Vzz more positive, but uneven p orbitals, which aren't counted, often outweigh it.", "The gradient at Ir is less sure than the known error says.", "At Ba and In, a coarser mesh of k-points may change the gradient by up to a quarter, or by 0.04 × 10²¹ V/m² where it is small."]}, "run_times": {"this_property": ["r²SCAN single point with electric field gradients (5 atoms, 3,888 k-points): 49 s on 4 vCPUs (Intel Xeon).", "r²SCAN single point with electric field gradients on a coarser k-mesh as a check (5 atoms, 1,600 k-points): 13 s on 4 vCPUs (Intel Xeon).", "r²SCAN single point (5 atoms, 864 k-points): 16 s on 4 vCPUs (AMD EPYC).", "Together these used 5.2 vCPU-minutes."]}}